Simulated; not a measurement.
{"material": "amorphous Co₇₇Ta₁₄P₉", "nominal_atomic_percent": {"Co": 77.0, "P": 9.0, "Ta": 14.0}, "how_its_cells_were_made": "The learned potential PET-OMat-S 1.0 cooled 4 melts of about 100 atoms (starting temperature 2100 to 2300 K) at 23 to 25 K/ps, with its pressure corrected to DFT's, to 45% of their starting temperature, and then to 300 K in a few ps. VASP, in r²SCAN at one k-point, with collinear spin from a ferromagnetic start, then relaxed each glass's atoms and volume at 0 K. So fast a quench leaves more disorder than a real glass has, and the composition may really crystallise or unmix.", "cell": "Number 1 of 4. One cell's values scatter about the glass's.", "atoms_in_the_cell": {"Co": 77, "P": 9, "Ta": 14}, "structure": {"method": "A learned potential's quench, relaxed in r²SCAN by VASP.", "cubic_cell_side_angstrom": 10.552, "positions_angstrom": {"Co": [[1.15, 10.18, 9.51], [8.0, 10.17, 6.44], [7.34, 6.68, 4.59], [5.79, 8.3, 3.53], [1.16, 9.66, 7.3], [8.28, 2.16, 5.73], [1.37, 1.88, 7.59], [0.39, 7.85, 8.94], [3.89, 7.44, 0.14], [5.54, 9.56, 1.03], [3.62, 5.1, 9.37], [7.68, 3.32, 9.86], [0.33, 5.04, 4.42], [4.86, 1.99, 4.09], [5.47, 10.42, 7.0], [7.78, 4.14, 1.77], [6.23, 8.36, 5.94], [3.2, 10.51, 8.05], [7.7, 9.86, 10.35], [9.82, 8.72, 2.56], [1.09, 4.48, 6.71], [7.74, 7.82, 1.7], [4.49, 3.94, 5.83], [10.52, 2.82, 5.62], [6.88, 9.15, 8.3], [1.07, 3.05, 0.87], [10.07, 9.34, 5.74], [9.83, 7.2, 4.69], [3.18, 9.87, 10.55], [1.5, 8.29, 0.96], [7.8, 5.45, 8.71], [9.15, 3.48, 3.79], [1.13, 9.26, 3.78], [9.89, 0.9, 7.01], [9.53, 3.31, 7.89], [8.15, 8.82, 4.4], [4.96, 6.3, 5.03], [9.44, 2.49, 1.64], [3.18, 7.81, 4.51], [6.78, 5.66, 6.49], [3.47, 5.82, 6.94], [3.55, 1.39, 6.11], [9.99, 6.93, 0.89], [4.21, 1.21, 1.41], [2.76, 0.8, 3.71], [6.47, 7.61, 10.17], [2.59, 5.49, 4.84], [7.4, 1.94, 3.21], [4.54, 9.97, 4.82], [5.61, 3.32, 2.0], [9.17, 5.02, 6.02], [10.13, 5.71, 8.32], [5.11, 2.81, 10.05], [0.7, 2.38, 3.34], [2.71, 7.85, 8.68], [3.96, 8.4, 6.73], [2.3, 3.08, 5.05], [5.96, 2.18, 6.31], [5.56, 4.17, 8.12], [1.09, 0.78, 5.35], [4.2, 4.2, 3.56], [9.37, 9.7, 8.42], [7.48, 9.97, 2.55], [6.09, 5.76, 2.81], [8.63, 7.68, 9.48], [9.97, 9.22, 0.19], [3.17, 3.41, 7.74], [5.31, 0.38, 9.61], [9.15, 0.33, 1.45], [8.78, 6.06, 2.95], [3.49, 3.95, 0.88], [9.71, 4.36, 10.34], [6.73, 0.26, 4.77], [1.13, 3.81, 9.12], [1.04, 6.89, 2.99], [1.92, 4.47, 2.75], [10.33, 4.7, 2.07]], "P": [[8.16, 5.86, 0.32], [2.71, 2.47, 2.33], [2.5, 9.69, 5.51], [1.77, 5.87, 8.34], [5.5, 7.43, 1.54], [4.69, 1.82, 8.06], [5.48, 0.23, 2.9], [7.47, 3.71, 7.13], [4.68, 8.95, 9.12]], "Ta": [[7.43, 1.31, 8.34], [10.06, 1.6, 9.78], [1.23, 7.28, 6.21], [1.11, 0.39, 1.59], [3.55, 6.3, 2.49], [6.77, 4.04, 4.47], [3.38, 9.2, 2.44], [9.48, 0.61, 4.02], [1.56, 5.74, 0.34], [8.54, 7.47, 6.97], [2.68, 1.82, 9.89], [5.42, 6.77, 8.11], [5.75, 5.14, 0.19], [6.86, 1.48, 0.79]]}}, "density": {"method": "The volume that VASP's r²SCAN gave after the learned potential's quench.", "known_error": "Against 31 measured amorphous metals it was 3% high on average, and its root-mean-square error in a change was 9%.", "g_per_cm3": 10.4}}